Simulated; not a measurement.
{"formula": "ScWRu2", "space_group": "P4/mmm", "property": "Mössbauer parameters", "of": {"nucleus": "99Ru"}, "method": {"name": "r²SCAN", "program": "dft", "known_error": "In our tests its isomer shifts missed 11 measured ones by 0.06 mm/s on average, of a range of 1.9."}, "notes": ["The parameters are for atoms at rest. Velocities are for the γ ray of 89.4 keV. The coupling is eQVzz, for the excited level's tabulated quadrupole moment Q of +231 mb (Stone, IAEA, INDC(NDS)-0833, 2021).", "The isomer shift is against Ru metal, from the density at the nucleus by a straight line that is fitted to the measured shifts of 11 sites. Four of those are complex ions, which we calculated in salts of our own choice. We haven't compared this nucleus's calculated couplings with measured ones.", "Spin–orbit coupling is left out, which can move the gradients at and beside W. In our tests it moved some heavy elements' by next to nothing, and Bi's in Bi₂Se₃ by over half."], "values": {"sites": {"Ru": {"isomer_shift_mm_per_s": -0.05, "quadrupole_coupling_mm_per_s": 0.32, "Vzz_1e21_V_per_m2": 4.16, "asymmetry": 0, "Vzz_axis": "along c"}}}, "structure": {"cell": {"a": 3.097, "c": 6.43}, "sites": [["Sc", "1a", 0, 0, 0], ["W", "1b", 0, 0, 0.5], ["Ru", "2h", 0.5, 0.5, 0.2589]], "relaxed_in": "r²SCAN", "starting_structure": "a calculated one from the Alexandria database"}, "ground_state": {"method": "r²SCAN", "program": "dft", "energy_above_hull_meV_per_atom": 96, "magnetic_order": "none"}, "notes_on_the_results": {"notes": ["By Löwdin's projections, Ru's d orbitals hold 7.39 electrons, and dxy + dx²−y² − (dxz + dyz)/2 − dz² is +0.01, with z along the axis of Vzz. These counts move charge from anions to cations, so they compare only between sites with like neighbours, and to about 0.03 electron. A positive imbalance makes Vzz more positive, but uneven p orbitals, which aren't counted, often outweigh it."]}, "run_times": {"this_property": ["r²SCAN single point with electric field gradients (4 atoms, 15,552 k-points): 25 s on 16 vCPUs (Intel Xeon).", "r²SCAN single point with electric field gradients (4 atoms, 6,084 k-points): 53 s on 4 vCPUs (Intel Xeon).", "r²SCAN single point (4 atoms, 3,388 k-points): 29 s on 4 vCPUs (Intel Xeon).", "Together these used 12 vCPU-minutes."]}}